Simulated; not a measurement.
{"formula": "LiBi4Nb3O14", "space_group": "C2/c", "property": "relaxed structure and formation energy", "method": {"name": "r²SCAN", "program": "dft", "known_error": "On oxides and halides in our tests, it missed measured formation enthalpies by 0.07 eV per atom and volumes by 1% on average. Its competing phases and elements may have used any of our builds. Put on one zero, their energies agreed within 0.13 meV per atom in nine of ten, but about one magnetic run in fifty ended in another state."}, "notes": ["The values with spin–orbit coupling rest on a further run, with no atom moved. All the others leave it out. In our tests on four compounds of Pb, formation energies lay 0.12 eV per atom below measured enthalpies on average without the coupling, and 0.03 below with it.", "The hull is built from a list of measured and predicted phases of these elements, in the same method. Most of those were relaxed by a learned potential and then loosely by DFT, which in a few left the potential's cell as it was.", "In our tests the cohesive energies of 22 transition metals missed by 0.4 eV per atom on average, and a compound carries its elements' errors in proportion.", "Without spin–orbit coupling, which lowers free atoms of Tl, Pb, Bi and Po, the cohesive energy is too high.", "A label such as Bi1 counts that element's sites, in the structure's order.", "The formation energy is relative to bcc Li, rhombohedral Bi, bcc Nb and O₂ molecules.", "Our list of phases has no other structure of this formula, so none was compared.", "With spin–orbit coupling a gap in r²SCAN is usually too narrow, so it needn't be nearer the real one than the gap without."], "caution": "Some of these results are doubtful; see the notes after them.", "values": {"formation_energy_eV_per_atom": -2.199, "energy_above_hull_meV_per_atom": 0, "cohesive_energy_eV_per_atom": 5.37, "band_gap_eV": 3.2, "gap_is_direct": false, "least_direct_gap_eV": 3.26, "density_g_per_cm3": 7.44, "volume_Å3_per_atom": 13.66, "magnetic_order": "none", "formation_energy_with_spin_orbit_eV_per_atom": -2.112, "band_gap_with_spin_orbit_eV": 3.02, "least_direct_gap_with_spin_orbit_eV": 3.07, "dimensions_of_bonding": 3, "is_polar": false, "nearest_neighbours_Å": {"Nb–O": 1.87, "Li–O": 1.98, "Bi–O": 2.19}, "neighbours": {"Li": "4 O (2 at 1.98 and 2 at 2.05 Å) [LiO₄, with angles of 85, 94, 107 and 152°]", "Bi1": "8 O at 2.19 to 2.96 Å", "Bi2": "7 O at 2.20 to 2.68 Å", "Nb1 and Nb2": "6 O at 1.87 to 2.20 Å [NbO₆ octahedron, uneven bonds, angles 80 to 97°]", "O1 and O7": "1 Nb at 1.90 to 2.00 Å and 3 Bi (1 at 2.20 to 2.23 and 2 at 2.53 to 2.96 Å)", "O2": "1 Li at 1.98 Å and 3 Bi (2 at 2.19 and 1 at 2.49 Å)", "O3": "2 Nb at 1.93 and 2.08 Å, 1 Li at 2.05 Å and 1 Bi at 2.79 Å", "O4": "2 Nb at 1.90 and 2.07 Å (152° apart) and 1 Bi at 2.65 Å", "O5": "1 Nb at 2.07 Å and 3 Bi (1 at 2.25, 1 at 2.37 and 1 at 2.66 Å)", "O6": "2 Nb at 1.87 and 2.20 Å (142° apart) and 1 Bi at 2.60 Å"}, "shortest_distances_of_other_pairs_Å": {"Li–Nb": 3.08, "Li–Bi": 3.36, "Bi–Bi": 3.44, "Bi–Nb": 3.57, "Nb–Nb": 3.73}, "lowest_mixture_of_other_formulas": [{"formula": "Bi4Nb2O11", "space_group": "P-1", "share_of_atoms": 0.515, "formation_energy_eV_per_atom": -2.01, "structure_is_by_analogy": true}, {"formula": "BiNbO4", "space_group": "Pnna", "share_of_atoms": 0.364, "formation_energy_eV_per_atom": -2.304, "structure_is_from": "the Materials Project"}, {"formula": "Li3NbO4", "space_group": "I-43m", "share_of_atoms": 0.121, "formation_energy_eV_per_atom": -2.628, "structure_is_from": "the Materials Project"}], "energy_above_that_mixture_meV_per_atom": -8}, "measured": ["Measured at an unlisted temperature: a = 13.035 Å, b = 7.648 Å, c = 12.217 Å and β = 101.51° (Muktha et al., The Journal of Physical Chemistry B, 2005; COD 1517071). The relaxed volume is 0.7% larger. In the measured cell, the relaxed fractional coordinates put every atom within 0.18 Å of its measured place.", "Measured: band gap 3.0 eV (UV-visible spectra).", "Measured: band gap 3.0 eV.", "Measured: volume 13.56 Å³/atom (293 K, diffraction)."], "structure": {"cell": {"a": 13.081, "b": 7.699, "c": 12.184, "beta": 101.71}, "sites": [["Li", "4e", 0, 0.0295, 0.25], ["Bi", "8f", 0.1162, 0.108, 0.0071], ["Bi", "8f", 0.1167, 0.3591, 0.4787], ["Nb", "4e", 0, 0.63, 0.25], ["Nb", "8f", 0.2481, 0.1251, 0.7598], ["O", "8f", 0.0033, 0.3554, 0.9148], ["O", "8f", 0.0174, 0.0911, 0.4105], ["O", "8f", 0.1075, 0.167, 0.7799], ["O", "8f", 0.1114, 0.4665, 0.2707], ["O", "8f", 0.2018, 0.147, 0.5874], ["O", "8f", 0.2036, 0.1463, 0.2173], ["O", "8f", 0.2091, 0.4468, 0.0885]], "relaxed_in": "r²SCAN", "before_relaxation": {"source": "a measured one from the Crystallography Open Database", "space_group": "C2/c", "cell": {"a": 13.035, "b": 7.648, "c": 12.217, "beta": 101.51}, "sites": [["Li", "4e", 0, 0.052, 0.25], ["Bi", "8f", 0.1151, 0.1091, 0.0052], ["Bi", "8f", 0.1179, 0.3602, 0.481], ["Nb", "4e", 0, 0.6306, 0.25], ["Nb", "8f", 0.2485, 0.1254, 0.7595], ["O", "8f", 0.0004, 0.355, 0.9153], ["O", "8f", 0.0172, 0.086, 0.4107], ["O", "8f", 0.1064, 0.165, 0.7817], ["O", "8f", 0.1109, 0.467, 0.2705], ["O", "8f", 0.2005, 0.148, 0.5892], ["O", "8f", 0.2036, 0.1479, 0.219], ["O", "8f", 0.2088, 0.4459, 0.0896]]}}, "notes_on_the_results": {"notes": ["DFT reaches this structure both by itself and after a learned potential has taken the relaxation's first steps. No distortion of lower symmetry was looked for, except any that an order of spins or orbitals brings, so the crystal may be unstable against one.", "Through its 4 O, Li shares edges with 2 Bi and 1 Nb, and corners with 4 Bi and 2 Nb. Through its 8 O, Bi1 shares edges with 1 Li, 6 Bi and 4 Nb, and a corner with 1 Li. Through its 7 O, Bi2 shares edges with 6 Bi and 2 Nb, and corners with 1 Li and 3 Nb. Through its 6 O, Nb1 shares edges with 1 Li and 4 Bi, and corners with 2 Bi and 4 Nb (Nb–O–Nb 137 to 152°). Through its 6 O, Nb2 shares edges with 4 Bi, and corners with 1 Li, 2 Bi and 4 Nb (Nb–O–Nb 137 to 152°).", "The relaxed crystal is itself among the listed phases, one from the Materials Project, and the Materials Project or the COD lists a sample in its space group.", "No moments survive from a start with parallel spins.", "The band gap is indirect, from a point near k = (0.04, 0, −0.36) to a point near k = (0.33, 0.04, 0.19). At their nearest, the two edges' k-points lie 0.19 Å⁻¹ apart. The least direct gap lies at a point near k = (0.17, 0, 0.32). Here k is in the reciprocal axes of the conventional cell.", "Its band edges weren't searched for again with spin–orbit coupling, so its gap with that may be too wide.", "Without spin–orbit coupling, a wide gap in r²SCAN of an oxide of Bi is typically within about 10% of the measured edge of absorption."]}, "run_times": {"relaxation_and_ground_state": ["The learned potential PET-MAD, first guess at the structure, which DFT may not use (44 atoms): 14 s on 4 vCPUs (AMD EPYC).", "r²SCAN single point, 3 runs (44 atoms): from 13 s (18 k-points, spin-polarised) to 17 s (64 k-points) on 16 vCPUs (AMD EPYC), summing to 47 s.", "r²SCAN single point (44 atoms, 15 k-points): 15 s on 4 vCPUs (AMD EPYC).", "r²SCAN relaxation, 2 runs (44 atoms): 18 s (18 k-points, 7 steps) and 24 s (15 k-points, 8 steps) on 16 vCPUs (AMD EPYC).", "r²SCAN single point with band energies, 3 runs (44 atoms, 18 k-points): from 20 s (bands at 48 k-points) to 26 s (bands at 35 k-points) on 16 vCPUs (AMD EPYC), summing to 68 s.", "r²SCAN+SOC single point with band energies (44 atoms, 15 k-points, bands at 15 k-points): 34 s on 16 vCPUs (AMD EPYC).", "Together these used 53 vCPU-minutes."]}}